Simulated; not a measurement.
{"formula": "Rb3CaPb2Cl9", "space_group": "P-3m1", "property": "relaxed structure and formation energy", "method": {"name": "r²SCAN+rVV10", "program": "dft"}, "notes": ["A learned potential took the relaxation's first steps, and DFT finished it. No distortion of lower symmetry was looked for, except any that an order of spins or orbitals brings, so the crystal may be unstable against one.", "The values with spin–orbit coupling rest on a further run, with no atom moved. All the others leave it out. In our tests on four compounds of Pb, formation energies lay 0.12 eV per atom below measured enthalpies on average without the coupling, and 0.03 below with it.", "The hull is built from a list of measured and predicted phases of these elements, in the same method. Most of those were relaxed by a learned potential and then loosely by DFT, which in a few left the potential's cell as it was.", "Without spin–orbit coupling, which lowers free atoms of Tl, Pb, Bi and Po, the cohesive energy is too high.", "A label such as Rb1 counts that element's sites, in the structure's order.", "The formation energy is relative to bcc Rb, fcc Ca, fcc Pb and Cl₂ molecules.", "Our list of phases has no other structure of this formula, so none was compared.", "Without spin–orbit coupling, the gap in r²SCAN+rVV10 of a halide of Tl or Pb is typically about 10% too narrow.", "With spin–orbit coupling a gap in r²SCAN+rVV10 is usually too narrow, so it needn't be nearer the real one than the gap without."], "values": {"formation_energy_eV_per_atom": -2.02, "energy_above_hull_meV_per_atom": 74, "cohesive_energy_eV_per_atom": 3.53, "band_gap_eV": 3.78, "gap_is_direct": true, "least_direct_gap_eV": 3.78, "density_g_per_cm3": 3.38, "volume_Å3_per_atom": 33.74, "magnetic_order": "none", "formation_energy_with_spin_orbit_eV_per_atom": -1.979, "band_gap_with_spin_orbit_eV": 2.75, "least_direct_gap_with_spin_orbit_eV": 2.75, "dimensions_of_bonding": 3, "is_polar": false, "nearest_neighbours_Å": {"Ca–Cl": 2.67, "Pb–Cl": 2.79, "Rb–Cl": 3.72}, "neighbours": {"Rb1": "12 Cl (6 at 3.89 and 6 at 3.97 Å) [RbCl₁₂ cuboctahedron]", "Rb2": "12 Cl (3 at 3.72, 6 at 3.89 and 3 at 4.09 Å) [RbCl₁₂ cuboctahedron]", "Ca": "6 Cl at 2.67 Å [CaCl₆ octahedron]", "Pb": "6 Cl (3 at 2.79 and 3 at 2.83 Å) [PbCl₆ octahedron]", "Cl1": "2 Pb at 2.79 Å (180° apart) and 4 Rb (2 at 3.89 and 2 at 4.09 Å)", "Cl2": "1 Ca at 2.67 Å, 1 Pb at 2.83 Å and 4 Rb (1 at 3.72, 2 at 3.89 and 1 at 3.97 Å)"}, "lowest_mixture_of_other_formulas": [{"formula": "RbPb2Cl5", "space_group": "P2_1/c", "share_of_atoms": 0.427, "formation_energy_eV_per_atom": -1.698, "structure_is_by_analogy": true}, {"formula": "RbCaCl3", "space_group": "Pnma", "share_of_atoms": 0.333, "formation_energy_eV_per_atom": -2.646, "structure_is_from": "Alexandria"}, {"formula": "Rb3PbCl5", "space_group": "Pnma", "share_of_atoms": 0.24, "formation_energy_eV_per_atom": -2.031, "structure_is_from": "the Materials Project"}], "energy_above_that_mixture_meV_per_atom": 74}, "structure": {"cell": {"a": 7.782, "c": 9.65}, "sites": [["Rb", "1a", 0, 0, 0], ["Rb", "2d", "1/3", "2/3", 0.3546], ["Ca", "1b", 0, 0, 0.5], ["Pb", "2d", "1/3", "2/3", 0.8287], ["Cl", "3e", 0.5, 0, 0], ["Cl", "6i", 0.1629, 0.8371, 0.6576]], "relaxed_in": "r²SCAN+rVV10", "before_relaxation": {"source": "a calculated one from the Alexandria database", "space_group": "P-3m1", "cell": {"a": 7.904, "c": 9.847}, "sites": [["Rb", "1a", 0, 0, 0], ["Rb", "2d", "1/3", "2/3", 0.366], ["Ca", "1b", 0, 0, 0.5], ["Pb", "2d", "1/3", "2/3", 0.8304], ["Cl", "3e", 0.5, 0, 0], ["Cl", "6i", 0.1638, 0.8362, 0.6562]]}}, "notes_on_the_results": {"notes": ["Through its 6 Cl, Ca shares corners with 6 Pb. Through its 6 Cl, Pb shares corners with 3 Ca and 3 Pb (Pb–Cl–Pb 180°). That count leaves out Rb.", "No moments survive from a start with parallel spins.", "The band gap is direct, at Γ."], "on_the_method": {"known_error": "On compounds with a large volume per atom in our tests, it missed measured formation enthalpies by 0.06 eV per atom and volumes by 1.7% on average. Its competing phases and elements may have used any of our builds. Put on one zero, their energies agreed within 0.13 meV per atom in nine of ten, but about one magnetic run in fifty ended in another state."}}, "run_times": {"relaxation_and_ground_state": ["The learned potential PET-MAD, first guess at the structure, which DFT may not use (15 atoms): 12 s on 4 vCPUs (AMD EPYC).", "r²SCAN+rVV10 single point, 2 runs (15 atoms, 18 k-points): 11 s and 16 s (spin-polarised) on 4 vCPUs (Intel Xeon).", "r²SCAN+rVV10 relaxation (15 atoms, 18 k-points, 7 steps): 38 s on 4 vCPUs (Intel Xeon).", "r²SCAN+rVV10 relaxation (15 atoms, 100 k-points, 2 steps): 15 s on 16 vCPUs (Intel Xeon).", "r²SCAN+rVV10 single point with band energies (15 atoms, 18 k-points, bands at 44 k-points): 9 s on 16 vCPUs (Intel Xeon).", "r²SCAN+rVV10 single point with band energies (15 atoms, 18 k-points, bands at 3 k-points): 16 s on 4 vCPUs (Intel Xeon).", "r²SCAN+rVV10+SOC single point with band energies, 2 runs (15 atoms, 18 k-points): 12 s (with a search for the band edges over many further k-points) and 17 s (bands at 9 k-points) on 16 vCPUs (Intel Xeon).", "Together these used 20 vCPU-minutes."]}}